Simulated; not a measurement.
{"formula": "Li3Sc2USe6", "space_group": "C2/m", "property": "electric field gradients and quadrupole couplings", "method": {"name": "r²SCAN", "program": "dft", "known_error": "In our tests on 74 crystals, none a known magnet or with a U, 83 quadrupole couplings lay typically 10% from the measured ones, but small ones can be far off, and in four salts with nearly degenerate d orbitals Fe's Mössbauer splittings were mostly 1.6 to 3 times too large."}, "notes": ["The gradients are for atoms at rest. Vzz is the tensor's principal value of largest size. A coupling is the size of eQVzz/h, for the isotope's tabulated quadrupole moment Q (Stone, IAEA, INDC(NDS)-0833, 2021). A site's number counts its element's sites in the structure's order.", "Spin–orbit coupling is left out, which can move the gradients at and beside U. In our tests it moved some heavy elements' by next to nothing, and Bi's in Bi₂Se₃ by over half.", "The gradients are those of the magnetic state, whose order, uneven filling of the orbitals or slight distortion can give a site a gradient or an asymmetry that the structure's symmetry forbids. Where it makes a site's atoms differ, the largest is given. An NQR line leaves out the hyperfine field of that order, which would split it.", "The remaining notes are on the crystal's structure and ground state.", "A partly filled 5f shell has several states in r²SCAN, and a calculation can end in one that is up to 0.1 eV per atom above the lowest, with another gap and another ranking of the magnetic orders.", "The ground state's moments on uranium are the spins alone, without the orbital moments that spin–orbit coupling brings. The real moments on uranium, and their order, may be quite different, or they may vanish.", "r²SCAN puts the filled 5f levels of uranium too high and the empty ones too low, so the real gap may be much wider than r²SCAN's.", "The ground state's band edges weren't searched for again with spin–orbit coupling, so its gap with that may be too wide. The ground state's two gaps alone don't show whether spin–orbit coupling has inverted the bands.", "r²SCAN can choose the wrong magnetic order, or give one to a crystal that really has none."], "caution": "The crystal's structure or ground state is in some doubt; see the notes after the results.", "structure": {"cell": {"a": 6.874, "b": 11.922, "c": 6.848, "beta": 109.55}, "sites": [["Li", "2a", 0, 0, 0], ["Li", "4g", 0, 0.3315, 0], ["Sc", "4h", 0, 0.1668, 0.5], ["U", "2d", 0, 0.5, 0.5], ["Se", "4i", 0.2306, 0, 0.7483], ["Se", "8j", 0.242, 0.1761, 0.2544]], "relaxed_in": "r²SCAN", "starting_structure": "a calculated one from the Alexandria database"}, "values": {"sites": {"Li1": {"Vzz_1e21_V_per_m2": -0.058, "asymmetry": 0.43, "isotope": "7Li", "quadrupole_coupling_size_MHz": 0.056, "highest_NQR_line_MHz": 0.029}, "Li2": {"Vzz_1e21_V_per_m2": 0.03, "asymmetry": 0.13, "isotope": "7Li", "quadrupole_coupling_size_MHz": 0.029, "highest_NQR_line_MHz": 0.014}, "Sc": {"Vzz_1e21_V_per_m2": -0.172, "asymmetry": 0.61, "Vzz_axis": "along c", "isotope": "45Sc", "quadrupole_coupling_size_MHz": 0.915, "highest_NQR_line_MHz": 0.188}, "U": {"Vzz_1e21_V_per_m2": null}, "Se1": {"Vzz_1e21_V_per_m2": -4.16, "asymmetry": 0.15}, "Se2": {"Vzz_1e21_V_per_m2": -4.03, "asymmetry": 0.3}}}, "ground_state": {"method": "r²SCAN", "program": "dft", "energy_above_hull_meV_per_atom": 21, "magnetic_order": "antiferromagnetic", "kind_of_order_is_decided_in_this_method": false}, "notes_on_the_results": {"notes": ["In 10²¹ V/m², Vzz comes out as +6.11 (asymmetry 0.24) at U. That isn't given as a value, since the f shell may be partly filled, and this calculation can't be relied on for which of its orbitals are filled.", "The remaining notes are on the crystal's structure and ground state.", "The magnetic order is undecided, since the lowest states are too close to rank with confidence.", "The gap depends on the order: in r²SCAN and on the same k-points, another state, with a net moment of 3.0 μB per formula unit, has no gap."]}, "run_times": {"this_property": ["r²SCAN single point with electric field gradients, with its SCF unconverged (24 atoms, 180 k-points, spin-polarised): 21 min on 16 vCPUs (Intel Xeon).", "r²SCAN single point with electric field gradients (24 atoms, 180 k-points, spin-polarised): 22 min on 32 vCPUs (Intel Xeon).", "Together these used 17 vCPU-hours."]}}